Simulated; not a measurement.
{"formula": "Sr3Ca3SnS8", "space_group": "R-3m", "property": "Mössbauer parameters", "of": {"nucleus": "119Sn"}, "method": {"name": "r²SCAN+rVV10", "program": "dft", "known_error": "In our tests its isomer shifts missed 27 measured ones by 0.12 mm/s on average, and its splittings were typically a quarter off, and too large for tin(II)."}, "notes": ["The parameters are for atoms at rest. Velocities are for the γ ray of 23.87 keV. The splitting has the sign of eQVzz, for the excited level's tabulated quadrupole moment Q of −132 mb (Stone, IAEA, INDC(NDS)-0833, 2021).", "The isomer shift is against CaSnO₃ or SnO₂, from the density at the nucleus by a straight line that is fitted to the measured shifts of 27 sites. How well it ranks similar crystals hasn't been tested.", "Spin–orbit coupling is left out, which can move the gradients at and beside Sn. In our tests it moved some heavy elements' by next to nothing, and Bi's in Bi₂Se₃ by over half.", "The remaining notes are on the crystal's structure and ground state.", "The gap in r²SCAN+rVV10 is typically 20 to 30% too narrow, by our tests."], "values": {"sites": {"Sn": {"isomer_shift_mm_per_s": 1.07, "quadrupole_splitting_mm_per_s": -0.04, "Vzz_1e21_V_per_m2": 0.52, "asymmetry": 0, "Vzz_axis": "along c"}}}, "structure": {"cell": {"a": 8.135, "c": 20.4}, "sites": [["Sr", "9d", 0.5, 0, 0.5], ["Ca", "9e", 0.5, 0, 0], ["Sn", "3a", 0, 0, 0], ["S", "6c", 0, 0, 0.2545], ["S", "18h", 0.1533, 0.8467, 0.0721]], "relaxed_in": "r²SCAN+rVV10", "starting_structure": "a calculated one from the Alexandria database"}, "ground_state": {"method": "r²SCAN+rVV10", "program": "dft", "energy_above_hull_meV_per_atom": 38, "magnetic_order": "none"}, "notes_on_the_results": {"notes": ["By Löwdin's projections, Sn's valence shell holds 1.13 s and 1.93 p electrons, of which the p orbital along the axis of Vzz holds 0.64 electrons, and the two across it 0.64 each on average. These counts move charge from anions to cations, so they compare only between sites with like neighbours, and to about 0.03 electron. In our tests an imbalance of under 0.2 electron followed the gradient poorly. In a few test crystals an s electron was worth about +3.6 mm/s of shift, and a p electron −0.4."]}, "run_times": {"this_property": ["r²SCAN+rVV10 single point with electric field gradients (15 atoms, 5×5×5 k-mesh): 18 s on 4 vCPUs (AMD EPYC).", "r²SCAN+rVV10 single point (15 atoms, 5×5×5 k-mesh): 26 s on 4 vCPUs (AMD EPYC).", "Together these used 2.9 vCPU-minutes."]}}